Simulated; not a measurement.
{"formula": "RbHTeOF4", "space_group": "C2/c", "property": "electronic permittivity and Born charges", "method": {"name": "HSE06 perturbation theory, with the ions held, on the structure from r²SCAN", "program": "dft", "known_error": "In our tests of HSE06 on 19 crystals without moments, the electronic permittivity was typically 2% from the measured one, and at worst 35% too low, but no tested crystal was molecular or hydrogen-bonded."}, "notes": ["The indices and the reflectance, at normal incidence, hold well below the gap and above the vibrations, and the polarisability is by Clausius and Mossotti's relation. A single permittivity is a mean over directions, and the single index and the reflectance follow from the mean electronic permittivity. The principal indices are listed lowest first, and the birefringence is their spread.", "Tensors have x along a and y in the plane of a and b, and a Born tensor is that of the atom at its site's listed position, with a row for each direction of the field. An element's sites are numbered in the structure's order.", "The structure's stability wasn't tested in HSE06.", "The values leave out spin–orbit coupling.", "The remaining notes are on the crystal's structure and ground state.", "The gap of a halide in r²SCAN is typically 25 to 35% too narrow, by our tests."], "values": {"electronic_permittivity": 2.2, "refractive_index": 1.48, "principal_refractive_indices": [1.457, 1.496, 1.498], "birefringence": 0.042, "reflectance_below_the_gap": 0.038, "electronic_polarisability_Å3_per_formula_unit": 8.99, "electronic_permittivity_tensor": [[2.12, 0, -0.01], [0, 2.25, 0], [-0.01, 0, 2.24]], "born_charges_e": [{"site": "Rb", "mean": 1.27, "tensor": [[1.35, -0.03, 0.01], [-0.07, 1.21, 0.01], [0.01, 0, 1.27]]}, {"site": "H", "mean": 0.61, "tensor": [[0.25, -0.05, -0.05], [0.01, 1.25, 0.33], [-0.02, 0.1, 0.34]]}, {"site": "Te", "mean": 3.88, "tensor": [[3.24, -0.69, -0.2], [-0.63, 4.02, -0.12], [-0.22, -0.24, 4.39]]}, {"site": "O", "mean": -1.17, "tensor": [[-1.2, 0.35, -0.05], [0.32, -1.49, -0.02], [-0.1, 0.12, -0.81]]}, {"site": "F1", "mean": -1.1, "tensor": [[-1.03, -0.68, 0.11], [-0.39, -1.73, 0.19], [0.07, 0.21, -0.54]]}, {"site": "F2", "mean": -1.14, "tensor": [[-0.6, -0.04, 0.04], [0, -0.74, 0.38], [-0.15, 0.24, -2.07]]}, {"site": "F3", "mean": -1.14, "tensor": [[-0.7, 0.07, -0.03], [0.16, -0.79, -0.31], [0.23, -0.53, -1.94]]}, {"site": "F4", "mean": -1.22, "tensor": [[-1.31, 0.48, 0.18], [0.82, -1.73, -0.12], [0.18, -0.12, -0.63]]}]}, "structure": {"cell": {"a": 15.815, "b": 4.864, "c": 13.723, "beta": 93.59}, "sites": [["Rb", "8f", 0.1499, 0.1062, 0.3694], ["H", "8f", 0.1814, 0.1399, 0.1274], ["Te", "8f", 0.0876, 0.4673, 0.6227], ["O", "8f", 0.1872, 0.3241, 0.1565], ["F", "8f", 0.0287, 0.1812, 0.1468], ["F", "8f", 0.1008, 0.3785, 0.7657], ["F", "8f", 0.1006, 0.3921, 0.9862], ["F", "8f", 0.1786, 0.1822, 0.5896]], "relaxed_in": "r²SCAN", "starting_structure": "a calculated one from the Materials Project"}, "ground_state": {"method": "r²SCAN", "program": "dft", "energy_above_hull_meV_per_atom": 0, "magnetic_order": "none"}, "notes_on_the_results": {"notes": ["The remaining notes are on the crystal's structure and ground state.", "The crystal's relaxation began in space group Cc with 32 atoms in the primitive cell, and ended within 0.03 Å of the higher symmetry of space group C2/c."]}, "run_times": {"this_property": ["HSE06 single point (32 atoms, 9 k-points): 48 s on 16 vCPUs (Intel Xeon).", "HSE06 DFPT permittivity and Born charges with their ground state (32 atoms, 9 k-points, further k-points of its own for the field's response): 77 s on 32 vCPUs (Intel Xeon).", "Together these used 54 vCPU-minutes."]}}